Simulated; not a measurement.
{"formula": "Ba3AlBi3", "space_group": "Cmce", "property": "effective masses", "method": {"name": "r²SCAN+rVV10 without spin–orbit coupling or phonons, as the bare bands' conductivity masses, averaged over each edge's carriers at 300 K", "program": "The DFT code and BoltzTraP2 26.3.1", "known_error": "In our tests on two lead chalcogenides, of whose gaps spin–orbit coupling takes much, masses without it were about four times the measured ones or more."}, "notes": ["A carrier's mass is the harmonic mean over directions.", "The distance to the next band is the least at one k-point, among the states within 0.1 eV of the edge.", "The remaining notes are on the crystal's structure and ground state.", "The ground state's band edges weren't searched for again with spin–orbit coupling, so its gap with that may be too wide. The ground state's two gaps alone don't show whether spin–orbit coupling has inverted the bands.", "Without spin–orbit coupling, the gap in r²SCAN+rVV10 of a compound of Pb, Bi or Po can be far wider than the real one, as it is in PbTe and Bi₂Te₃.", "With spin–orbit coupling a gap in r²SCAN+rVV10 is usually too narrow, unless the bands are inverted, so it needn't be nearer the real one than the gap without."], "caution": "Some of these results are doubtful; see the notes after them.", "values": {"electron_mass_mₑ": 0.54, "electron_masses_by_direction_mₑ": {"along c": 0.42, "along a": 0.63, "along b": 0.64}, "electron_density_of_states_mass_mₑ": 0.52, "effective_density_of_conduction_states_at_300_K_per_cm3": 9.3e+18, "conduction_bottom_at": "Γ", "distance_to_the_next_conduction_band_eV": 0.29, "hole_mass_mₑ": 0.54, "hole_masses_by_direction_mₑ": {"along c": 0.27, "along b": 0.96, "along a": 1.4}, "hole_density_of_states_mass_mₑ": 0.66, "effective_density_of_valence_states_at_300_K_per_cm3": 1.4e+19, "valence_top_at": "Γ", "distance_to_the_next_valence_band_eV": 0.0}, "structure": {"cell": {"a": 21.522, "b": 7.311, "c": 14.352}, "sites": [["Ba", "8f", 0, 0.189, 0.1459], ["Ba", "16g", 0.174, 0.1971, 0.8715], ["Al", "8d", 0.4145, 0, 0], ["Bi", "8f", 0, 0.2072, 0.3957], ["Bi", "16g", 0.1599, 0.2037, 0.6214]], "relaxed_in": "r²SCAN+rVV10", "starting_structure": "a calculated one from the Alexandria database"}, "ground_state": {"method": "r²SCAN+rVV10", "program": "dft", "energy_above_hull_meV_per_atom": 0, "magnetic_order": "none"}, "notes_on_the_results": {"notes": ["Spin–orbit coupling, which is left out, takes much of HSE06's gap, so the real masses may be far from these, and even several times lighter.", "Spin–orbit coupling may invert these bands, which would make these masses false."]}, "run_times": {"this_property": ["r²SCAN+rVV10 single point with band energies, 6 runs (28 atoms, 24 k-points): from 20 s (bands at 17 k-points) to 2.0 min (bands at 320 k-points) on 16 vCPUs (AMD EPYC), summing to 6.9 min.", "BoltzTraP2, band interpolation and Boltzmann transport (28 atoms, 10 bands, 422 irreducible k-points): 9 s on 4 vCPUs (AMD EPYC).", "Together these used 1.9 vCPU-hours."]}}